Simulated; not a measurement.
{"formula": "Gd4B3C4", "space_group": "P2/m", "property": "surface energy and work function", "of": {"face": "(1 1 -1)", "termination": "GdBC, with Gd2BC2 at 0.29 Å beneath it as cut"}, "method": {"name": "r²SCAN on a slab", "program": "dft", "known_error": "In our r²SCAN tests on four faces of Fe and Ni, work functions were 0.25 to 1.0 eV too low, and Fe's mean surface energy matched measurement; other magnets' are untested."}, "notes": ["The slab was started in the crystal's magnetic order, and no other was tried at the face.", "The surface stress is rough: in our test on one face of a metal, it went from 0.8 to 1.9 N/m with the mesh and the thickness.", "The moments are sizes, for each element's outermost atoms, however deep those lie. Each is within a sphere whose radius is about 0.4 of its atom's shortest bond, so a change in that bond at the face changes the value by that alone.", "The slab is bare and stoichiometric. A learned potential (PET-OMat, with Tb for Gd) chose its cut and starting positions, from which r²SCAN relaxed it. A reconstruction may have been missed, and no other thickness was tried.", "The remaining notes are on the crystal's structure and ground state.", "r²SCAN can choose the wrong magnetic order in a metal."], "caution": "The crystal's structure or ground state is in some doubt; see the notes after the results.", "values": {"surface_energy_J_per_m2": 1.09, "work_function_eV": 2.88, "tensile_surface_stress_averaged_over_directions_N_per_m": 1.4, "outer_atoms_move_out_from_slab_middle_A": {"C": -0.06, "Gd": -0.1, "B": -0.07}, "moment_within_spheres_of_topmost_atoms_μB": {"Gd": 6.95}, "their_moment_within_spheres_in_the_crystal_μB": {"Gd": 6.96}}, "structure": {"cell": {"a": 3.651, "b": 3.66, "c": 11.967, "beta": 97.18}, "sites": [["Gd", "2m", 0.2384, 0, 0.3466], ["Gd", "2n", 0.3522, 0.5, 0.8648], ["B", "1a", 0, 0, 0], ["B", "2n", 0.1788, 0.5, 0.5492], ["C", "2m", 0.1349, 0, 0.1208], ["C", "2n", 0.2676, 0.5, 0.6718]], "relaxed_in": "r²SCAN", "starting_structure": "a measured one from the Crystallography Open Database", "slab": {"atoms": 110, "thickness_A": 12.8, "surface_cell": {"a": 5.17, "b": 24.04, "gamma": 84.9}}}, "ground_state": {"method": "r²SCAN", "program": "dft", "energy_above_hull_meV_per_atom": 5, "magnetic_order": "antiferromagnetic", "kind_of_order_is_decided_in_this_method": false}, "notes_on_the_results": {"notes": ["The cut breaks 19.4 Gd–Gd (3.60 to 3.66 Å), 12.9 Gd–B (2.77 to 3.07 Å) and 12.9 Gd–C (2.57 to 2.61 Å) bonds per nm², for the two new faces together.", "The remaining notes are on the crystal's structure and ground state.", "The crystal's relaxation began in space group P-1 with 11 atoms in the primitive cell, and ended within 0.03 Å of the higher symmetry of space group P2/m.", "The magnetic order is undecided, since the lowest states are too close to rank with confidence."]}, "run_times": {"this_property": ["The learned potential PET-OMat, first guess at the structure, which DFT may not use (22 atoms): 11 s on 4 vCPUs (AMD EPYC).", "The learned potential PET-OMat, screening and relaxations of candidate slabs, 4 runs: from 89 s (at most 96 atoms, 1 face) to 9.6 min (at most 96 atoms, 13 faces) on 16 vCPUs (AMD EPYC), summing to 17 min.", "r²SCAN relaxation in a fixed cell, 3 runs (spin-polarised, cell with vacuum): from 2.5 min (22 atoms, 100 k-points, 8 steps) to 10 min (66 atoms, 20 k-points, 7 steps) on 16 vCPUs (AMD EPYC), summing to 19 min.", "r²SCAN single point, 6 runs (spin-polarised): from 88 s (22 atoms, 858 k-points) to 13 min (66 atoms, 45 k-points, cell with vacuum) on 16 vCPUs (AMD EPYC), summing to 29 min.", "Together these used 17 vCPU-hours.", "These runs were for 3 cuts of its faces together."]}}